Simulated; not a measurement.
{"formula": "K3TbCl6", "space_group": "P2_1/c", "property": "relaxed structure and formation energy", "method": {"name": "r²SCAN+rVV10", "program": "our DFT code"}, "notes": ["A learned potential took the relaxation's first steps, and DFT finished it. No distortion of lower symmetry was looked for, except any that an order of spins or orbitals brings, so the crystal may be unstable against one.", "The hull is built from a list of measured and predicted phases of these elements, in the same method. Most of those were relaxed by a learned potential and then loosely by DFT, which in a few left the potential's cell as it was.", "A label such as K1 counts that element's sites, in the structure's order.", "The formation energy is relative to bcc K, hcp Tb (taken without spin, though weak 5d moments would lower that metal by about 20 meV per atom in r²SCAN with 4f frozen) and Cl₂ molecules.", "Tb is calculated as trivalent, with its 4f electrons held in the core, so their moment and levels are left out. Its PAW file is pslibrary's, regenerated with an added f projector that was set by agreement with VASP.", "Holding 4f in the core leaves false steps in formation energy from one lanthanide to the next. The energy above the hull mostly cancels these steps. A frozen 4f shell overstates the lanthanides' contraction. In our r²SCAN tests against measured cells, insulators' volumes were typically 2% too large with Pr or Nd and 1 to 2% too small with Dy to Tm, against 0.5% too large with Y, La or Lu.", "The gap in r²SCAN+rVV10 is usually too narrow, but the 4f levels that are left out, above all Pr's and Tb's, can really lie inside a wide gap, and make the real one narrower still."], "structure": {"cell": {"a": 7.248, "b": 7.907, "c": 12.523, "beta": 123.11}, "sites": [["K", "2a", 0, 0, 0], ["K", "4e", 0.2105, 0.0839, 0.7441], ["Tb", "2d", 0.5, 0, 0.5], ["Cl", "4e", 0.1458, 0.173, 0.4439], ["Cl", "4e", 0.2633, 0.717, 0.4244], ["Cl", "4e", 0.4025, 0.057, 0.2666]], "relaxed_in": "r²SCAN+rVV10", "before_relaxation": {"source": "a calculated one from the Open Quantum Materials Database", "space_group": "P2_1/c", "cell": {"a": 7.473, "b": 7.918, "c": 12.92, "beta": 124.19}, "sites": [["K", "2a", 0, 0, 0], ["K", "4e", 0.2142, 0.0719, 0.7424], ["Tb", "2d", 0.5, 0, 0.5], ["Cl", "4e", 0.1574, 0.1819, 0.4424], ["Cl", "4e", 0.2523, 0.7232, 0.422], ["Cl", "4e", 0.4023, 0.0577, 0.271]]}}, "values": {"formation_energy_eV_per_atom": -2.496, "energy_above_hull_meV_per_atom": 24, "band_gap_eV": 6.0, "gap_is_direct": false, "least_direct_gap_eV": 6.03, "density_g_per_cm3": 2.7, "volume_Å3_per_atom": 30.06, "magnetic_order_without_4f_moments": "none", "dimensions_of_bonding": 3, "is_polar": false, "nearest_neighbours_Å": {"Tb–Cl": 2.64, "K–Cl": 3.02}, "neighbours": {"K1": "6 Cl (2 at 3.02, 2 at 3.04 and 2 at 3.08 Å) [KCl₆ octahedron, angles 83 to 97°]", "K2": "8 Cl at 3.09 to 3.95 Å [1 more Cl at 4.51 Å]", "Tb": "6 Cl (4 at 2.64 and 2 at 2.66 Å) [TbCl₆ octahedron]", "Cl1": "1 Tb at 2.64 Å and 4 K at 3.02 to 3.59 Å", "Cl2": "1 Tb at 2.66 Å and 4 K (3 at 3.08 to 3.29 and 1 at 3.95 Å)", "Cl3": "1 Tb at 2.64 Å and 3 K (1 at 3.04, 1 at 3.09 and 1 at 3.11 Å)"}, "lowest_mixture_of_other_formulas": [{"formula": "K2TbCl5", "space_group": "Pnma", "share_of_atoms": 0.8, "formation_energy_eV_per_atom": -2.578, "structure_is_from": "the Materials Project"}, {"formula": "KCl", "space_group": "Fm-3m", "share_of_atoms": 0.2, "formation_energy_eV_per_atom": -2.288, "structure_is_from": "the Materials Project"}], "energy_above_that_mixture_meV_per_atom": 24}, "notes_on_the_results": {"notes": ["Another structure of this formula, one built by analogy with a form of K₃YCl₆, in space group P2_1/c too but with its atoms arranged differently, lies 6 meV per atom below the crystal. That structure has a formation energy of −2.503 eV per atom and 29.1 Å³ per atom, and is listed with 40 atoms in its primitive cell. On its own mesh of k-points, that structure's gap is 5.8 eV in r²SCAN+rVV10.", "No moments survive from a start with parallel spins.", "The band gap is indirect, from the zone-boundary point k = (0.5, 0, 0) to Γ. The least direct gap lies at Γ. Here k is in the reciprocal axes of the conventional cell."], "on_the_method": {"known_error": "On compounds with a large volume per atom in our tests, it missed measured formation enthalpies by 0.06 eV per atom and volumes by 1.7% on average. Its competing phases and elements may have used any of our builds. Put on one zero, their energies agreed within 0.13 meV per atom in nine of ten, but about one magnetic run in fifty ended in another state."}}, "run_times": {"relaxation_and_ground_state": ["The learned potential PET-OMat, first guess at the structure, which DFT may not use (20 atoms): 8 s on 4 vCPUs (Intel Xeon).", "Our DFT code, r²SCAN+rVV10 single point, 2 runs (20 atoms): 9 s (18 k-points, spin-polarised) and 17 s (72 k-points) on 16 vCPUs (Intel Xeon).", "Our DFT code, r²SCAN+rVV10 relaxation (20 atoms, 18 k-points, 5 steps): 22 s on 16 vCPUs (Intel Xeon).", "Our DFT code, r²SCAN+rVV10 single point with band energies, 2 runs (20 atoms, 24 k-points): 17 s (bands at 55 k-points) and 31 s (bands at 54 k-points) on 16 vCPUs (Intel Xeon).", "Together these used 26 vCPU-minutes."]}}